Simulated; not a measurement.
{"formula": "Ca2Nb2O7", "space_group": "Fd-3m", "property": "phonon spectrum", "method": {"name": "harmonic phonons by finite displacements in r²SCAN", "program": "Our DFT code for the forces and phonopy 4.13 for the interpolation, with our own scripts for the force constants and sums", "known_error": "In our tests of r²SCAN, 11 of 136 crystals with a measured structure had an imaginary mode, and in 7 crystals whose lowest mode was at 20i to 73i cm⁻¹, VASP's lay within 9 cm⁻¹ of it."}, "notes": ["The force constants are from frozen waves at 3 distinct wavevectors, on a superlattice that is at least 14 Å across.", "The LO–TO splitting is from Born charges and ε∞ found by perturbation theory in our DFT code with r²SCAN.", "The zone's boundary is listed only where a wave doubles the cell.", "The dispersion's lines are in the reciprocal axes of the conventional cell, and run from Γ up to the wave that doubles the primitive cell. A point with * is interpolated, which is least sure for the lowest branches, and can make a real mode imaginary. At ζ = 0 the longitudinal modes have their shift for that direction.", "A negative frequency is an imaginary one.", "The remaining notes are on the crystal's structure and ground state.", "A real form can lie above another if it is made at high pressure or temperature. DFT can also misrank two forms, as r²SCAN puts rutile above anatase, and hcp Co above bcc.", "The gap in r²SCAN is typically 20 to 30% too narrow, by our tests."], "caution": "Some of these results are doubtful; see the notes after them.", "values": {"has_imaginary_modes": true, "most_imaginary_frequency_cm-1": -75, "most_imaginary_at": "Γ", "highest_frequency_cm-1": 895, "optical_frequencies_at_gamma_cm-1": [-75, -75, -75, -65, -65, -65, 101, 101, 101, 123, 123, 123, 128, 128, 163, 163, 197, 197, 197, 226, 226, 226, 236, 236, 236, 253, 253, 253, 303, 303, 303, 308, 342, 342, 350, 350, 350, 366, 376, 376, 376, 383, 383, 383, 413, 472, 472, 472, 479, 479, 500, 531, 531, 531, 546, 546, 546, 600, 600, 600, 878, 878, 878], "frequencies_at_zone_boundary_cm-1": {"L": [-64, -57, -57, 96, 96, 99, 120, 120, 125, 125, 126, 126, 139, 150, 153, 153, 170, 176, 176, 186, 186, 197, 197, 220, 242, 255, 255, 272, 284, 284, 285, 287, 291, 291, 316, 324, 349, 349, 362, 362, 372, 379, 379, 394, 403, 403, 414, 414, 417, 437, 450, 450, 494, 520, 520, 542, 544, 581, 581, 596, 596, 600, 789, 880, 881, 881], "X": [-60, -60, 90, 90, 107, 107, 112, 112, 118, 118, 145, 145, 166, 166, 170, 170, 177, 177, 180, 180, 197, 197, 235, 235, 239, 239, 269, 269, 283, 283, 284, 284, 295, 295, 326, 326, 355, 355, 362, 362, 375, 375, 384, 384, 395, 395, 397, 397, 439, 439, 458, 458, 478, 478, 537, 537, 578, 578, 579, 579, 605, 605, 840, 840, 885, 885]}, "dispersion_cm-1": {"(ζ, 0, 0)": {"ζ = 0": [-75, -75, -65, -65, -65, 0, 0, 0, 100, 101, 101, 101, 123, 123, 128, 128, 163, 163, 195, 197, 197, 226, 226, 226, 236, 236, 236, 251, 253, 253, 265, 303, 303, 303, 308, 342, 342, 350, 350, 366, 366, 376, 376, 383, 383, 383, 413, 472, 472, 472, 479, 479, 500, 506, 531, 531, 546, 546, 546, 600, 600, 600, 780, 878, 878, 878], "ζ = 1/2*": [-65, -65, 73, 75, 75, 100, 100, 115, 116, 116, 122, 124, 133, 133, 134, 136, 163, 167, 183, 183, 195, 195, 210, 234, 239, 245, 253, 253, 264, 273, 296, 296, 299, 299, 312, 337, 341, 349, 349, 360, 370, 370, 379, 386, 386, 388, 409, 439, 445, 463, 463, 473, 511, 511, 515, 528, 556, 561, 561, 595, 604, 604, 793, 873, 881, 881], "ζ = 1": [-60, -60, 90, 90, 107, 107, 112, 112, 118, 118, 145, 145, 166, 166, 170, 170, 177, 177, 180, 180, 197, 197, 235, 235, 239, 239, 269, 269, 283, 283, 284, 284, 295, 295, 326, 326, 355, 355, 362, 362, 375, 375, 384, 384, 395, 395, 397, 397, 439, 439, 458, 458, 478, 478, 537, 537, 578, 578, 579, 579, 605, 605, 840, 840, 885, 885]}, "(ζ, ζ, 0)": {"ζ = 0": [-75, -75, -65, -65, -65, 0, 0, 0, 100, 101, 101, 101, 123, 123, 128, 128, 163, 163, 195, 197, 197, 226, 226, 226, 236, 236, 236, 251, 253, 253, 265, 303, 303, 303, 308, 342, 342, 350, 350, 366, 366, 376, 376, 383, 383, 383, 413, 472, 472, 472, 479, 479, 500, 506, 531, 531, 546, 546, 546, 600, 600, 600, 780, 878, 878, 878], "ζ = 1/2*": [-57, 77, 89, 93, 98, 104, 109, 115, 121, 124, 127, 134, 137, 139, 146, 164, 165, 170, 183, 186, 188, 201, 209, 221, 235, 242, 261, 264, 269, 279, 291, 292, 294, 306, 307, 315, 347, 357, 360, 368, 370, 377, 382, 386, 393, 397, 407, 414, 423, 433, 465, 481, 490, 496, 529, 538, 551, 569, 580, 597, 599, 603, 796, 862, 882, 892], "ζ = 1": [-60, -60, 90, 90, 107, 107, 112, 112, 118, 118, 145, 145, 166, 166, 170, 170, 177, 177, 180, 180, 197, 197, 235, 235, 239, 239, 269, 269, 283, 283, 284, 284, 295, 295, 326, 326, 355, 355, 362, 362, 375, 375, 384, 384, 395, 395, 397, 397, 439, 439, 458, 458, 478, 478, 537, 537, 578, 578, 579, 579, 605, 605, 840, 840, 885, 885]}, "(ζ, ζ, ζ)": {"ζ = 0": [-75, -75, -65, -65, -65, 0, 0, 0, 100, 101, 101, 101, 123, 123, 128, 128, 163, 163, 195, 197, 197, 226, 226, 226, 236, 236, 236, 251, 253, 253, 265, 303, 303, 303, 308, 342, 342, 350, 350, 366, 366, 376, 376, 383, 383, 383, 413, 472, 472, 472, 479, 479, 500, 506, 531, 531, 546, 546, 546, 600, 600, 600, 780, 878, 878, 878], "ζ = 1/4*": [-64, -59, -59, 67, 67, 97, 97, 100, 104, 110, 110, 127, 128, 128, 133, 133, 165, 165, 178, 190, 190, 206, 206, 207, 243, 243, 252, 267, 272, 278, 278, 286, 295, 295, 319, 343, 343, 347, 356, 356, 372, 375, 375, 384, 384, 389, 410, 442, 442, 460, 481, 481, 491, 521, 521, 529, 545, 561, 561, 600, 601, 601, 784, 879, 880, 880], "ζ = 1/2": [-64, -57, -57, 96, 96, 99, 120, 120, 125, 125, 126, 126, 139, 150, 153, 153, 170, 176, 176, 186, 186, 197, 197, 220, 242, 255, 255, 272, 284, 284, 285, 287, 291, 291, 316, 324, 349, 349, 362, 362, 372, 379, 379, 394, 403, 403, 414, 414, 417, 437, 450, 450, 494, 520, 520, 542, 544, 581, 581, 596, 596, 600, 789, 880, 881, 881]}}, "density_of_states": {"bin_width_cm-1": 50, "percent_of_modes": [1, 4, 14, 12, 6, 11, 6, 14, 6, 6, 5, 6, 2, 0, 0, 1, 1, 4], "percent_imaginary": 2.0}, "mean_frequency_cm-1": null, "zero_point_energy_meV_per_atom": null, "vibrational_entropy_J_per_K_mol_atoms": null, "isochoric_heat_capacity_J_per_K_mol_atoms": null}, "structure": {"origin_choice": 2, "cell": {"a": 10.435}, "sites": [["Ca", "16c", 0, 0, 0], ["Nb", "16d", 0.5, 0.5, 0.5], ["O", "8a", 0.125, 0.125, 0.125], ["O", "48f", 0.4325, 0.125, 0.125]], "relaxed_in": "r²SCAN", "starting_structure": "a calculated one from the Materials Project"}, "ground_state": {"method": "r²SCAN", "program": "our DFT code", "energy_above_hull_meV_per_atom": 40, "magnetic_order": "none"}, "notes_on_the_results": {"notes": ["There are imaginary modes at 3 of the 3 wavevectors that were calculated. The lowest calculated mode is 75i cm⁻¹ at Γ. It has 58% of its kinetic energy on Nb and 36% on O. So the crystal would distort at 0 K, unless zero-point motion prevents it. Heat can make such a structure stable, which harmonic phonons can't show.", "The optical frequencies at Γ are without the shift of the longitudinal modes, which takes none above the highest.", "The sums over the modes don't count as values, since they need every mode to be real. With every imaginary mode, which is 2.0% of all, taken as a real one of the same size, the sums over the zone give a mean frequency of 334 cm⁻¹, a zero-point energy of 62.1 meV per atom, and at 298 K an entropy of 21.4 and a heat capacity of 19.7 J/(K·mol of atoms). The lowest gap in the spectrum runs from 605 to 780 cm⁻¹.", "The remaining notes are on the crystal's structure and ground state.", "The crystal lies 40 meV per atom above another structure of this formula, in space group Pna2_1."]}, "run_times": {"this_property": ["Our DFT code, r²SCAN single point (22 atoms, 128 k-points): 13 s on 4 vCPUs (AMD EPYC).", "Our DFT code, r²SCAN single point, 19 runs: from 17 s (22 atoms, 128 k-points) to 53 s (44 atoms, 64 k-points) on 16 vCPUs (AMD EPYC), summing to 11 min.", "Our DFT code, r²SCAN DFPT permittivity and Born charges with their ground state (22 atoms, 4×4×4 k-mesh, further k-points of its own for the field's response): 13 s on 16 vCPUs (AMD EPYC).", "phonopy, phonon spectrum and thermal properties from given force constants (22 atoms): 4 s on 4 vCPUs (AMD EPYC).", "phonopy, phonon density of states from given force constants (22 atoms): 2 s on 4 vCPUs (AMD EPYC).", "phonopy, phonon dispersion from given force constants (22 atoms): 2 s on 4 vCPUs (AMD EPYC).", "Together these used 3.1 vCPU-hours."]}}